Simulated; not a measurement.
{"formula": "K3Bi3PuS8", "space_group": "R-3m", "property": "a calculation that gave no result", "of": {"calculation": "harmonic phonons", "settings": {"functional": "r2SCAN", "listed": true}}, "method": {"name": "harmonic phonons, for the crystal as relaxed in r²SCAN+rVV10", "program": "dft"}, "notes": ["The remaining notes are on the crystal's structure and ground state.", "A partly filled 5f shell has several states in r²SCAN, and a calculation can end in one that is up to 0.1 eV per atom above the lowest, with another gap and another ranking of the magnetic orders.", "r²SCAN puts the filled 5f levels of plutonium too high and the empty ones too low, so the real gap may be much wider than r²SCAN's.", "r²SCAN+rVV10 can choose the wrong magnetic order, or give one to a crystal that really has none."], "caution": "The crystal's structure or ground state is in some doubt; see the notes after the results.", "structure": {"cell": {"a": 8.115, "c": 22.317}, "sites": [["K", "9d", 0.5, 0, 0.5], ["Bi", "9e", 0.5, 0, 0], ["Pu", "3a", 0, 0, 0], ["S", "6c", 0, 0, 0.2622], ["S", "18h", 0.1597, 0.8403, 0.0678]], "relaxed_in": "r²SCAN+rVV10", "starting_structure": "a calculated one from the Alexandria database"}, "ground_state": {"method": "r²SCAN+rVV10", "program": "dft", "energy_above_hull_meV_per_atom": 19, "magnetic_order": "antiferromagnetic", "kind_of_order_is_decided_in_this_method": false}, "notes_on_the_results": {"notes": ["No spectrum is given, since one of its calculations didn't finish.", "The remaining notes are on the crystal's structure and ground state.", "The ground state's moments on plutonium are the spins alone, without the orbital moments that spin–orbit coupling brings. The real moments on plutonium, and their order, may be quite different, or they may vanish.", "The magnetic order is undecided, since the lowest states are too close to rank with confidence.", "The ground state's band edges weren't searched for again with spin–orbit coupling, so its gap with that may be too wide."]}, "run_times": {"this_calculation": ["r²SCAN+rVV10 single point, 46 runs (spin-polarised): from 2.4 min (30 atoms, 64 k-points) to 2.6 h (60 atoms, 32 k-points) on 16 vCPUs, summing to 24 h.", "r²SCAN+rVV10 single point, with its SCF unconverged, 2 runs (60 atoms, 32 k-points, spin-polarised): 1.9 to 2.2 h each on 16 vCPUs (Intel Xeon).", "r²SCAN+rVV10 single point, unfinished (60 atoms, 32 k-points, spin-polarised): 5.0 h on 16 vCPUs (Intel Xeon).", "Together these used 528 vCPU-hours."]}}